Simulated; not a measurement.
{"formula": "C8H15F3N4O4", "space_group": "P2_1", "property": "band gap", "method": {"name": "HSE06, without phonons or spin–orbit coupling, but for the values that name the coupling", "program": "dft", "known_error": "In our tests on crystals of molecules or rare-gas atoms, HSE06's gap was 2 to 4.6 eV narrower than our G₀W₀'s and 3.8 narrower than one measured band gap, though 0.3 above one edge of absorption."}, "notes": ["HSE06's band edges were sought on its k-mesh, at points where the ground state's bands lie at or near their edges, and where its own levels pointed to a narrower gap. So a place that symmetry doesn't fix is usually taken from those bands, and is only rough.", "Coordinates of k are in the reciprocal axes of the conventional cell."], "values": {"band_gap_eV": 6.57, "gap_type": "indirect, but nearly direct", "valence_top_at": "near k = (0, 0.43, 0.5)", "conduction_bottom_at": "zone-boundary point k = (0, 0.5, 0)", "least_direct_gap_eV": 6.58, "least_direct_gap_at": "near k = (0, 0.43, 0.5)", "band_gap_with_spin_orbit_eV": 6.57}, "structure": {"cell": {"a": 10.472, "b": 5.642, "c": 10.346, "beta": 105.54}, "sites": [["C", "2a", 0.0006, 0.0005, 0.2526], ["C", "2a", 0.0797, 0.8998, 0.161], ["C", "2a", 0.1633, 0.2003, 0.7236], ["C", "2a", 0.214, 0.0224, 0.1905], ["C", "2a", 0.2846, 0, 0.0801], ["C", "2a", 0.3034, 0.6327, 0.565], ["C", "2a", 0.3369, 0.7526, 0.0634], ["C", "2a", 0.3588, 0.4418, 0.4862], ["H", "2a", -0.0108, 0.1918, 0.2373], ["H", "2a", 0.0231, 0.6175, 0.3968], ["H", "2a", 0.0236, 0.9305, 0.0566], ["H", "2a", 0.0535, 0.974, 0.3578], ["H", "2a", 0.1086, 0.9335, 0.5907], ["H", "2a", 0.0919, 0.7082, 0.1744], ["H", "2a", 0.1982, 0.4691, 0.8571], ["H", "2a", 0.1992, 0.2125, 0.2029], ["H", "2a", 0.216, 0.049, 0.9842], ["H", "2a", 0.2785, 0.9592, 0.2856], ["H", "2a", 0.3142, -0.0328, 0.7271], ["H", "2a", 0.3631, 0.2326, 0.809], ["H", "2a", 0.3552, 0.3436, 0.0915], ["H", "2a", 0.4526, 0.1525, 0.0391], ["H", "2a", 0.4596, 0.1565, 0.2004], ["O", "2a", 0.1895, 0.704, 0.5076], ["O", "2a", 0.252, 0.59, 0.0306], ["O", "2a", 0.3757, 0.6908, 0.6768], ["O", "2a", 0.4595, 0.7277, 0.0829], ["N", "2a", 0.0739, 0.0706, 0.6364], ["N", "2a", 0.132, 0.403, 0.7739], ["N", "2a", 0.2878, 0.122, 0.7649], ["N", "2a", 0.3953, 0.1733, 0.1058], ["F", "2a", 0.2896, 0.2384, 0.4804], ["F", "2a", 0.3476, 0.5087, 0.3586], ["F", "2a", 0.4864, 0.3918, 0.5429]], "relaxed_in": "r²SCAN+rVV10", "starting_structure": "a measured one from the Crystallography Open Database"}, "ground_state": {"method": "r²SCAN+rVV10", "program": "dft", "energy_above_hull_meV_per_atom": 174, "band_gap_eV": 5.33, "magnetic_order": "none"}, "notes_on_the_results": {"notes": ["Spin–orbit coupling doesn't change the gap in r²SCAN on this structure, and so is taken not to change HSE06's.", "The remaining notes are on the crystal's structure and ground state.", "Its volume ends 6% smaller than in the measured structure from which it began. The calculation leaves out thermal and zero-point expansion."]}, "run_times": {"this_property": ["HSE06 single point with band energies (68 atoms, 12 k-points, bands at 7 k-points): 78 s on 16 vCPUs (Intel Xeon).", "r²SCAN single point, 2 runs (68 atoms): 16 s (16 k-points) and 36 s (72 k-points) on 16 vCPUs (Intel Xeon).", "r²SCAN single point with band energies, 3 runs (68 atoms, 16 k-points): from 28 s (bands at 61 k-points) to 44 s (bands at 47 k-points) on 16 vCPUs, summing to 1.7 min.", "r²SCAN+SOC single point with band energies (68 atoms, 16 k-points, with a search for the band edges over many further k-points): 5.3 min on 16 vCPUs (Intel Xeon).", "Together these used 2.5 vCPU-hours.", "Of these, the runs added for a study of the band edges with spin–orbit coupling (methods run: r²SCAN, r²SCAN+SOC) used 2.1 vCPU-hours.", "A calculation may also rest on runs that weren't added for it."]}}